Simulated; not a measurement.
{"material": "amorphous Mg₂Ta₂O₇ on SiGe", "family": "amorphous insulators on silicon, germanium and other cubic channels", "design": {"channel": "SiGe", "host": "Mg", "guest": "Ta", "share": 0.5, "nitrogen": 0}, "what": "one periodic stack of amorphous Mg₂Ta₂O₇ and SiGe(001), with two interfaces", "formula": "Mg22Ta22Ge44O93Si44", "method": "A stack is periodic, with two abrupt interfaces on SiGe(001), and has no native oxide, interlayer, hydrogen or fixed charge. The insulator has just enough extra anions to take the electrons of the faces' cut bonds. The channel is an unstrained, ordered cell of eight atoms, and not a random alloy. The insulator was melted and quenched between the faces by the learned potential PET-MAD, with every mass set to 25 u, under restraints that keep the channel whole, its back bonds free of anions, the anions apart and the film unpolarised. Then r²SCAN relaxed it for up to about eight steps at one k-point, with the channel's inner planes held, and lined up the two sides by the potentials at their atoms. The insulator's edges are medians over 6 cells of the glass alone, which PET-MAD quenched and r²SCAN relaxed. They are from PBE0 with 1/ε∞ of exact exchange, in one snapshot of PET-MAD's zero-point and 300 K vibrations. The channel's edges are HSE06's at r²SCAN's lattice, with the valence edge raised as spin–orbit coupling raises r²SCAN's. The code is our DFT code, but for the channel's lattice and spin–orbit shift and the glass's ε∞, which are VASP's.", "check_against_measurements": {"summary": "This method failed its check, against internal photoemission from one group on 12 channels and photoemission from seven groups on silicon. Between channels, a change in the insulator's conduction edge over the channel's valence edge was 0.68 eV off (root mean square), where 0.5 was allowed and predicting no change gives 0.70. A change of insulator was 0.69 eV off for electrons, against 0.64, and 0.87 for holes, against 0.92. Without silica, both were about twice as far off as predicting no change. Against internal photoemission, the conduction edges of insulators other than silica lay 0.5 eV too low on silicon, on average, and 0.5 eV too high on germanium. Barriers for holes were 0.7 eV too high on average, and Al₂O₃'s and HfO₂'s on silicon 0.9 to 2.3 eV too high. Nine of the alloy channels weren't compared, SiGe among them. The channel's gap, which the barrier for electrons subtracts, is unchecked, as are the density, the permittivity and the bonds.", "properties": {}}, "caveats": ["The potential feels no long-range field, and it sets where the ions near the interface end up, and so the interface's dipole. Melting eight pairs again in r²SCAN moved their mean barriers by up to 0.7 eV, and the standard errors leave that out.", "A stack has a gap if r²SCAN gives it over 0.3 eV at its one k-point. The others are averaged in, and the mean is unsound if they are the majority.", "By our own rule, a cell is partly crystallised if its cations' strongest Bragg peak is over half a perfect crystal's. Glassy ones have 0.15 to 0.4 of it, and some lie between.", "The hybrid's gaps of these glasses can miss those of real films by about 2 eV either way. Silica's is 9.9 eV against a measured 8.9 (Afanas'ev and Stesmans, 2000)."], "this_stack": {"electron_barrier_ev": 1.734, "hole_barrier_ev": 3.679, "r2scan_gap_at_one_k_point_ev": 1.117}, "mean_of_all_stacks": {"electron_barrier_ev": 1.897, "hole_barrier_ev": 3.516, "percent_with_a_gap": 100.0}, "partly_crystallised": false, "strongest_bragg_peak_of_the_cations": 0.213, "mean_atom_of_the_channel_faces": {"bonds_to_insulator_anions": 2.062, "bonds_to_insulator_cations": 0.188, "bonds_along_the_face": 0.0, "share_with_under_four_bonds": 0.0}, "largest_force_left_ev_angstrom": 0.095, "quench_ps": 13.8, "structure_from_learned_potential": {"lattice_angstrom": [[11.106, 0.0, 0.0], [0.0, 11.106, 0.0], [0.0, 0.0, 32.119]], "sites_fractional": [["Si", 0.9834, 0.9692, 0.4339], ["Ge", 0.2783, 0.2752, 0.4287], ["Si", 0.0218, 0.5239, 0.4307], ["Ge", 0.2343, 0.7228, 0.423], ["Si", 0.5242, 0.0183, 0.4344], ["Ge", 0.7317, 0.2343, 0.4383], ["Si", 0.4841, 0.4809, 0.4372], ["Ge", 0.7792, 0.7552, 0.4364], ["Si", 0.1201, 0.3756, 0.3898], ["Ge", 0.3892, 0.123, 0.3887], ["Si", 0.1188, 0.8743, 0.3871], ["Ge", 0.3885, 0.6118, 0.3872], ["Si", 0.6202, 0.3741, 0.3925], ["Ge", 0.8802, 0.1232, 0.3941], ["Si", 0.6256, 0.87, 0.3941], ["Ge", 0.8832, 0.6242, 0.387], ["Si", 0.0008, 0.2466, 0.3478], ["Ge", 0.2488, 0.0031, 0.3469], ["Si", 0.0024, 0.7504, 0.3439], ["Ge", 0.2461, 0.4987, 0.3453], ["Si", 0.5067, 0.2524, 0.3457], ["Ge", 0.7482, 0.9994, 0.3487], ["Si", 0.5061, 0.7502, 0.3475], ["Ge", 0.745, 0.4986, 0.3477], ["Si", 0.1223, 0.125, 0.3026], ["Ge", 0.3778, 0.375, 0.3026], ["Si", 0.1223, 0.625, 0.3026], ["Ge", 0.3778, 0.875, 0.3026], ["Si", 0.6223, 0.125, 0.3026], ["Ge", 0.8778, 0.375, 0.3026], ["Si", 0.6223, 0.625, 0.3026], ["Ge", 0.8778, 0.875, 0.3026], ["Si", 0.0027, 0.0, 0.2593], ["Ge", 0.2472, 0.25, 0.2593], ["Si", 0.0027, 0.5, 0.2593], ["Ge", 0.2472, 0.75, 0.2593], ["Si", 0.5027, 0.0, 0.2593], ["Ge", 0.7472, 0.25, 0.2593], ["Si", 0.5027, 0.5, 0.2593], ["Ge", 0.7472, 0.75, 0.2593], ["Si", 0.1223, 0.375, 0.2161], ["Ge", 0.3778, 0.125, 0.2161], ["Si", 0.1223, 0.875, 0.2161], ["Ge", 0.3778, 0.625, 0.2161], ["Si", 0.6223, 0.375, 0.2161], ["Ge", 0.8778, 0.125, 0.2161], ["Si", 0.6223, 0.875, 0.2161], ["Ge", 0.8778, 0.625, 0.2161], ["Si", 0.0027, 0.25, 0.1729], ["Ge", 0.2472, 0.0, 0.1729], ["Si", 0.0027, 0.75, 0.1729], ["Ge", 0.2472, 0.5, 0.1729], ["Si", 0.5027, 0.25, 0.1729], ["Ge", 0.7472, 0.0, 0.1729], ["Si", 0.5027, 0.75, 0.1729], ["Ge", 0.7472, 0.5, 0.1729], ["Si", 0.1223, 0.125, 0.1297], ["Ge", 0.3778, 0.375, 0.1297], ["Si", 0.1223, 0.625, 0.1297], ["Ge", 0.3778, 0.875, 0.1297], ["Si", 0.6223, 0.125, 0.1297], ["Ge", 0.8778, 0.375, 0.1297], ["Si", 0.6223, 0.625, 0.1297], ["Ge", 0.8778, 0.875, 0.1297], ["Si", 0.0035, 0.0072, 0.0852], ["Ge", 0.2538, 0.2396, 0.0864], ["Si", 0.0083, 0.4987, 0.0868], ["Ge", 0.2454, 0.7512, 0.0845], ["Si", 0.5016, 0.0067, 0.0863], ["Ge", 0.7409, 0.2519, 0.0848], ["Si", 0.5036, 0.5032, 0.0842], ["Ge", 0.7413, 0.7532, 0.088], ["Si", 0.1279, 0.3641, 0.0445], ["Ge", 0.4036, 0.1469, 0.0403], ["Si", 0.126, 0.8863, 0.0413], ["Ge", 0.384, 0.6339, 0.04], ["Si", 0.6168, 0.3745, 0.0383], ["Ge", 0.878, 0.1356, 0.0418], ["Si", 0.6233, 0.8829, 0.0441], ["Ge", 0.8808, 0.6338, 0.0495], ["Si", 0.9733, 0.2884, 0.9995], ["Ge", 0.2799, 0.0037, 0.0008], ["Si", 0.9778, 0.7741, 0.0057], ["Ge", 0.2734, 0.4731, 0.0029], ["Si", 0.5109, 0.3056, 0.9756], ["Ge", 0.7703, 0.986, 0.0002], ["Si", 0.4861, 0.7895, 0.9985], ["Ge", 0.767, 0.5041, 0.0034], ["Ta", 0.3575, 0.5096, 0.7434], ["Ta", 0.8974, 0.0857, 0.7288], ["Mg", 0.4835, 0.2686, 0.8102], ["O", 0.6001, 0.4055, 0.82], ["Ta", 0.9393, 0.3755, 0.6828], ["O", 0.0609, 0.3287, 0.6327], ["O", 0.0839, 0.5129, 0.6739], ["O", 0.2198, 0.6831, 0.6247], ["O", 0.3426, 0.3664, 0.7813], ["O", 0.6252, 0.3277, 0.9447], ["O", 0.9083, 0.418, 0.9863], ["O", 0.7905, 0.2809, 0.5901], ["Ta", 0.0214, 0.1458, 0.9026], ["Mg", 0.9652, 0.2935, 0.578], ["Mg", 0.4866, 0.7487, 0.8196], ["Mg", 0.4203, 0.8323, 0.9131], ["Ta", 0.7173, 0.5239, 0.8067], ["O", 0.1266, 0.3073, 0.8067], ["O", 0.485, 0.409, 0.7147], ["O", 0.9072, 0.1773, 0.8614], ["Ta", 0.7531, 0.1308, 0.8279], ["O", 0.7299, 0.5877, 0.9593], ["Ta", 0.5857, 0.9943, 0.7524], ["O", 0.3375, 0.585, 0.6872], ["Ta", 0.928, 0.6078, 0.8607], ["O", 0.1975, 0.5631, 0.7465], ["O", 0.0718, 0.183, 0.5513], ["O", 0.5402, 0.5524, 0.4745], ["Mg", 0.3845, 0.7375, 0.6007], ["O", 0.8695, 0.4852, 0.6452], ["O", 0.3974, 0.3994, 0.9708], ["O", 0.9901, 0.9758, 0.6924], ["O", 0.3063, 0.7729, 0.8294], ["O", 0.451, 0.9664, 0.4735], ["Mg", 0.6096, 0.6895, 0.7411], ["Ta", 0.2274, 0.2654, 0.6483], ["O", 0.2685, 0.7762, 0.5542], ["O", 0.2213, 0.2172, 0.4776], ["O", 0.5298, 0.3391, 0.554], ["O", 0.0825, 0.5848, 0.8265], ["O", 0.7516, 0.9697, 0.8305], ["O", 0.2799, 0.5148, 0.8664], ["O", 0.3955, 0.1933, 0.6397], ["Ta", 0.1781, 0.6474, 0.6846], ["O", 0.0116, 0.9875, 0.9102], ["O", 0.7563, 0.3429, 0.6886], ["O", 0.4243, 0.9073, 0.6218], ["O", 0.1771, 0.1969, 0.885], ["O", 0.7024, 0.5121, 0.7471], ["Ta", 0.1026, 0.76, 0.5796], ["O", 0.8211, 0.7286, 0.8938], ["O", 0.6751, 0.8544, 0.7469], ["O", 0.8818, 0.8716, 0.9843], ["O", 0.5957, 0.4229, 0.6329], ["Mg", 0.7559, 0.4564, 0.601], ["Ta", 0.4778, 0.0459, 0.6469], ["O", 0.5317, 0.5377, 0.9058], ["O", 0.2383, 0.0809, 0.9536], ["O", 0.7332, 0.0698, 0.719], ["O", 0.9673, 0.4124, 0.7383], ["O", 0.8719, 0.4493, 0.817], ["O", 0.4845, 0.0176, 0.7057], ["O", 0.0668, 0.1534, 0.7469], ["O", 0.7675, 0.2786, 0.4881], ["O", 0.9723, 0.49, 0.8976], ["Ta", 0.2085, 0.6711, 0.8609], ["O", 0.1784, 0.113, 0.6448], ["O", 0.0551, 0.0156, 0.476], ["O", 0.6132, 0.6256, 0.6842], ["O", 0.663, 0.2093, 0.8698], ["O", 0.9155, 0.1988, 0.6809], ["Ta", 0.1561, 0.1024, 0.5122], ["Ta", 0.6298, 0.4645, 0.6937], ["O", 0.4779, 0.9132, 0.7879], ["O", 0.7712, 0.6838, 0.4867], ["O", 0.3794, 0.9949, 0.8846], ["Mg", 0.1076, 0.9591, 0.6475], ["O", 0.1697, 0.829, 0.6871], ["Ta", 0.4615, 0.4267, 0.5953], ["O", 0.3093, 0.1201, 0.7857], ["O", 0.4469, 0.6293, 0.7668], ["O", 0.5469, 0.7479, 0.9552], ["O", 0.6047, 0.1356, 0.7904], ["Mg", 0.0293, 0.5322, 0.9512], ["O", 0.0793, 0.9174, 0.5903], ["O", 0.4636, 0.5844, 0.5804], ["O", 0.9142, 0.9336, 0.7629], ["O", 0.5549, 0.7692, 0.8774], ["O", 0.3851, 0.887, 0.979], ["O", 0.6223, 0.116, 0.45], ["O", 0.9447, 0.4948, 0.4731], ["Mg", 0.6418, 0.1577, 0.9266], ["O", 0.2016, 0.5076, 0.9562], ["O", 0.0195, 0.7028, 0.9649], ["Mg", 0.9502, 0.8232, 0.9216], ["Ta", 0.3687, 0.8592, 0.513], ["O", 0.85, 0.1825, 0.7804], ["Mg", 0.9573, 0.317, 0.7928], ["O", 0.1676, 0.8966, 0.7727], ["Mg", 0.6868, 0.2724, 0.5394], ["O", 0.6459, 0.6829, 0.8034], ["O", 0.7423, 0.5538, 0.5505], ["Mg", 0.3092, 0.9427, 0.8036], ["O", 0.2387, 0.301, 0.7058], ["Mg", 0.6072, 0.6416, 0.5198], ["Mg", 0.6207, 0.3936, 0.8847], ["O", 0.9981, 0.2245, 0.9542], ["Ta", 0.0549, 0.8607, 0.7347], ["O", 0.0509, 0.7324, 0.8804], ["Mg", 0.7513, 0.2017, 0.6462], ["O", 0.2828, 0.0093, 0.532], ["O", 0.3937, 0.2571, 0.8662], ["O", 0.3802, 0.3831, 0.4501], ["O", 0.1282, 0.6166, 0.4438], ["O", 0.0256, 0.6969, 0.7272], ["Ta", 0.8935, 0.5799, 0.5215], ["O", 0.7253, 0.0352, 0.9521], ["O", 0.2929, 0.7784, 0.4704], ["Ta", 0.6515, 0.6605, 0.9096], ["O", 0.8841, 0.8738, 0.4498], ["O", 0.2996, 0.3851, 0.6095], ["O", 0.2944, 0.7084, 0.911], ["Ta", 0.3393, 0.1389, 0.9069], ["Mg", 0.0141, 0.5703, 0.7703], ["Mg", 0.3572, 0.5376, 0.9212], ["O", 0.9639, 0.4681, 0.5605], ["O", 0.0054, 0.7039, 0.5317], ["O", 0.8708, 0.6656, 0.8035], ["Mg", 0.2488, 0.3561, 0.8468], ["O", 0.5056, 0.787, 0.5323], ["O", 0.6303, 0.0831, 0.6314], ["O", 0.995, 0.6911, 0.6156], ["Ta", 0.2086, 0.232, 0.7626], ["Mg", 0.0233, 0.5214, 0.6163], ["O", 0.4659, 0.1778, 0.9475], ["O", 0.7351, 0.5428, 0.8697], ["Mg", 0.7855, 0.8196, 0.7972]]}, "structure_after_r2scan": {"lattice_angstrom": [[11.106, 0.0, 0.0], [0.0, 11.106, 0.0], [0.0, 0.0, 32.119]], "sites_fractional": [["Si", 0.9802, 0.9679, 0.4301], ["Ge", 0.2774, 0.2772, 0.428], ["Si", 0.0226, 0.5232, 0.4309], ["Ge", 0.2292, 0.7226, 0.4216], ["Si", 0.5283, 0.0149, 0.4345], ["Ge", 0.731, 0.2347, 0.4384], ["Si", 0.4823, 0.4823, 0.4359], ["Ge", 0.7817, 0.7542, 0.4346], ["Si", 0.1208, 0.3756, 0.3898], ["Ge", 0.3868, 0.1204, 0.3905], ["Si", 0.1169, 0.8716, 0.3855], ["Ge", 0.3856, 0.6145, 0.3871], ["Si", 0.6202, 0.3731, 0.3931], ["Ge", 0.8791, 0.1262, 0.3936], ["Si", 0.6258, 0.8667, 0.3938], ["Ge", 0.8839, 0.6216, 0.3865], ["Si", 0.0009, 0.2477, 0.3472], ["Ge", 0.2486, 0.002, 0.3465], ["Si", 0.0004, 0.748, 0.3429], ["Ge", 0.2458, 0.4983, 0.3449], ["Si", 0.5051, 0.2505, 0.3463], ["Ge", 0.7477, 0.9986, 0.3485], ["Si", 0.5047, 0.75, 0.3467], ["Ge", 0.7441, 0.4964, 0.3472], ["Si", 0.1223, 0.125, 0.3026], ["Ge", 0.3778, 0.375, 0.3026], ["Si", 0.1223, 0.625, 0.3026], ["Ge", 0.3778, 0.875, 0.3026], ["Si", 0.6223, 0.125, 0.3026], ["Ge", 0.8778, 0.375, 0.3026], ["Si", 0.6223, 0.625, 0.3026], ["Ge", 0.8778, 0.875, 0.3026], ["Si", 0.0027, 0.0, 0.2593], ["Ge", 0.2472, 0.25, 0.2593], ["Si", 0.0027, 0.5, 0.2593], ["Ge", 0.2472, 0.75, 0.2593], ["Si", 0.5027, 0.0, 0.2593], ["Ge", 0.7472, 0.25, 0.2593], ["Si", 0.5027, 0.5, 0.2593], ["Ge", 0.7472, 0.75, 0.2593], ["Si", 0.1223, 0.375, 0.2161], ["Ge", 0.3778, 0.125, 0.2161], ["Si", 0.1223, 0.875, 0.2161], ["Ge", 0.3778, 0.625, 0.2161], ["Si", 0.6223, 0.375, 0.2161], ["Ge", 0.8778, 0.125, 0.2161], ["Si", 0.6223, 0.875, 0.2161], ["Ge", 0.8778, 0.625, 0.2161], ["Si", 0.0027, 0.25, 0.1729], ["Ge", 0.2472, 0.0, 0.1729], ["Si", 0.0027, 0.75, 0.1729], ["Ge", 0.2472, 0.5, 0.1729], ["Si", 0.5027, 0.25, 0.1729], ["Ge", 0.7472, 0.0, 0.1729], ["Si", 0.5027, 0.75, 0.1729], ["Ge", 0.7472, 0.5, 0.1729], ["Si", 0.1223, 0.125, 0.1297], ["Ge", 0.3778, 0.375, 0.1297], ["Si", 0.1223, 0.625, 0.1297], ["Ge", 0.3778, 0.875, 0.1297], ["Si", 0.6223, 0.125, 0.1297], ["Ge", 0.8778, 0.375, 0.1297], ["Si", 0.6223, 0.625, 0.1297], ["Ge", 0.8778, 0.875, 0.1297], ["Si", 0.0027, 0.0069, 0.0854], ["Ge", 0.2529, 0.2399, 0.0863], ["Si", 0.0066, 0.4984, 0.0868], ["Ge", 0.2451, 0.7508, 0.0849], ["Si", 0.5002, 0.0068, 0.0863], ["Ge", 0.7395, 0.2524, 0.0848], ["Si", 0.5024, 0.5026, 0.084], ["Ge", 0.741, 0.7531, 0.0884], ["Si", 0.1244, 0.3622, 0.0439], ["Ge", 0.4014, 0.145, 0.0393], ["Si", 0.1231, 0.8826, 0.0416], ["Ge", 0.3794, 0.6307, 0.0395], ["Si", 0.6147, 0.3738, 0.0375], ["Ge", 0.8746, 0.1331, 0.0416], ["Si", 0.6203, 0.8803, 0.0442], ["Ge", 0.8776, 0.6312, 0.0493], ["Si", 0.9694, 0.285, 0.9991], ["Ge", 0.277, 0.9977, 0.0027], ["Si", 0.9739, 0.7715, 0.0064], ["Ge", 0.2668, 0.4718, 0.0018], ["Si", 0.5052, 0.3027, 0.9757], ["Ge", 0.7644, 0.9839, 1.0], ["Si", 0.4832, 0.7847, 0.999], ["Ge", 0.7633, 0.5027, 0.0033], ["Ta", 0.3316, 0.4883, 0.744], ["Ta", 0.8814, 0.0714, 0.7262], ["Mg", 0.4836, 0.2572, 0.8141], ["O", 0.596, 0.397, 0.8205], ["Ta", 0.9222, 0.3547, 0.6797], ["O", 0.0453, 0.2872, 0.6287], ["O", 0.0834, 0.4699, 0.6704], ["O", 0.237, 0.6852, 0.6207], ["O", 0.3383, 0.3339, 0.782], ["O", 0.6193, 0.3188, 0.9435], ["O", 0.9029, 0.4139, 0.9862], ["O", 0.766, 0.2602, 0.5876], ["Ta", 0.0052, 0.1355, 0.9027], ["Mg", 0.9372, 0.2662, 0.5717], ["Mg", 0.4712, 0.7398, 0.819], ["Mg", 0.4142, 0.8268, 0.9144], ["Ta", 0.7091, 0.5165, 0.8039], ["O", 0.1109, 0.2893, 0.8076], ["O", 0.4643, 0.3956, 0.7119], ["O", 0.8871, 0.1602, 0.861], ["Ta", 0.7383, 0.1125, 0.8271], ["O", 0.7251, 0.5796, 0.9574], ["Ta", 0.563, 0.9866, 0.7471], ["O", 0.2955, 0.5734, 0.6913], ["Ta", 0.9163, 0.6104, 0.8603], ["O", 0.1763, 0.498, 0.7601], ["O", 0.0588, 0.1646, 0.5485], ["O", 0.5347, 0.5526, 0.4745], ["Mg", 0.3903, 0.7347, 0.5939], ["O", 0.8662, 0.4649, 0.64], ["O", 0.3934, 0.3999, 0.9707], ["O", 0.9889, 0.9699, 0.6908], ["O", 0.291, 0.7688, 0.8286], ["O", 0.4682, 0.959, 0.4764], ["Mg", 0.5755, 0.6791, 0.7394], ["Ta", 0.2147, 0.2719, 0.6468], ["O", 0.251, 0.7735, 0.5489], ["O", 0.2158, 0.2257, 0.4775], ["O", 0.5037, 0.3174, 0.5524], ["O", 0.0671, 0.59, 0.8264], ["O", 0.7376, 0.9518, 0.8287], ["O", 0.2666, 0.5099, 0.8645], ["O", 0.3897, 0.2364, 0.6307], ["Ta", 0.1468, 0.6333, 0.672], ["O", 0.998, 0.9794, 0.9128], ["O", 0.7384, 0.3358, 0.685], ["O", 0.3989, 0.916, 0.6173], ["O", 0.1617, 0.1722, 0.8846], ["O", 0.6814, 0.5004, 0.745], ["Ta", 0.1074, 0.7467, 0.5806], ["O", 0.8097, 0.7277, 0.8938], ["O", 0.6491, 0.8442, 0.7414], ["O", 0.8757, 0.8674, 0.9853], ["O", 0.5813, 0.4123, 0.6301], ["Mg", 0.744, 0.4378, 0.5981], ["Ta", 0.4286, 0.0577, 0.6442], ["O", 0.5256, 0.5299, 0.9047], ["O", 0.2314, 0.0728, 0.9556], ["O", 0.7152, 0.0576, 0.7161], ["O", 0.9437, 0.3981, 0.7343], ["O", 0.8628, 0.4384, 0.811], ["O", 0.4553, 0.0218, 0.7022], ["O", 0.0404, 0.1607, 0.7427], ["O", 0.7603, 0.2766, 0.4896], ["O", 0.9576, 0.4909, 0.8964], ["Ta", 0.1969, 0.6677, 0.8615], ["O", 0.2275, 0.0988, 0.6472], ["O", 0.0573, 0.0148, 0.471], ["O", 0.5847, 0.6146, 0.6824], ["O", 0.6413, 0.1941, 0.8669], ["O", 0.888, 0.1794, 0.6768], ["Ta", 0.152, 0.102, 0.5083], ["Ta", 0.6075, 0.4541, 0.6917], ["O", 0.4576, 0.8993, 0.7825], ["O", 0.7859, 0.6778, 0.4841], ["O", 0.3816, 0.9892, 0.8885], ["Mg", 0.1177, 0.9622, 0.6488], ["O", 0.1496, 0.813, 0.6829], ["Ta", 0.4398, 0.3995, 0.5957], ["O", 0.2712, 0.0918, 0.78], ["O", 0.419, 0.612, 0.7674], ["O", 0.5434, 0.7435, 0.9552], ["O", 0.5895, 0.118, 0.7881], ["Mg", 0.0207, 0.5284, 0.9504], ["O", 0.0687, 0.8968, 0.5957], ["O", 0.4513, 0.56, 0.5781], ["O", 0.8896, 0.9102, 0.7555], ["O", 0.5437, 0.7609, 0.8764], ["O", 0.3812, 0.8808, 0.9801], ["O", 0.6239, 0.1146, 0.4501], ["O", 0.947, 0.4868, 0.4728], ["Mg", 0.6258, 0.1477, 0.9252], ["O", 0.1936, 0.5, 0.9544], ["O", 0.0124, 0.6982, 0.9655], ["Mg", 0.9378, 0.8173, 0.9237], ["Ta", 0.3667, 0.861, 0.5115], ["O", 0.833, 0.1606, 0.7789], ["Mg", 0.9431, 0.2972, 0.7883], ["O", 0.1393, 0.8692, 0.7689], ["Mg", 0.6623, 0.2534, 0.5373], ["O", 0.6284, 0.6744, 0.7996], ["O", 0.7261, 0.5434, 0.5492], ["Mg", 0.2863, 0.9205, 0.7949], ["O", 0.2321, 0.2935, 0.7045], ["Mg", 0.566, 0.611, 0.5291], ["Mg", 0.6208, 0.3889, 0.8848], ["O", 0.991, 0.2221, 0.9535], ["Ta", 0.033, 0.8348, 0.7295], ["O", 0.0407, 0.7308, 0.8821], ["Mg", 0.7211, 0.1905, 0.645], ["O", 0.2784, 0.0072, 0.5287], ["O", 0.377, 0.2493, 0.8663], ["O", 0.378, 0.3852, 0.4492], ["O", 0.1261, 0.6186, 0.4454], ["O", 0.0223, 0.6642, 0.7214], ["Ta", 0.8774, 0.5673, 0.5202], ["O", 0.7197, 0.0314, 0.9513], ["O", 0.2962, 0.7857, 0.4673], ["Ta", 0.6421, 0.6552, 0.9089], ["O", 0.8791, 0.8781, 0.4483], ["O", 0.2624, 0.4, 0.6081], ["O", 0.2891, 0.7016, 0.9103], ["Ta", 0.3269, 0.1304, 0.908], ["Mg", 0.0025, 0.5464, 0.7705], ["Mg", 0.3498, 0.5288, 0.9193], ["O", 0.9424, 0.4416, 0.5577], ["O", 0.9894, 0.6822, 0.5409], ["O", 0.8548, 0.6576, 0.8021], ["Mg", 0.244, 0.3517, 0.8417], ["O", 0.4868, 0.7755, 0.539], ["O", 0.5835, 0.0914, 0.6311], ["O", 0.0273, 0.6504, 0.6236], ["Ta", 0.1929, 0.2234, 0.7617], ["Mg", 0.0243, 0.4778, 0.6102], ["O", 0.4541, 0.177, 0.9477], ["O", 0.7277, 0.5421, 0.8671], ["Mg", 0.7616, 0.807, 0.7921]]}, "definitions": "The barrier for holes is the channel's valence edge less the insulator's, and that for electrons is the insulator's conduction edge less the channel's. By our own rule, the glass's valence edge passes over one filled level for every 20 anions, which in oxides usually puts it 0.2 to 0.7 eV under the highest, and with nitrogen can put it further. Its conduction edge passes over up to as many empty levels that are spread over fewer than ten atoms.", "run_times": ["r²SCAN and HSE06 on the channel's crystal in our DFT code (8 atoms): 40 s on 16 vCPUs (AMD EPYC).", "melt, quench and vibrations of the glass with PET-MAD, 6 runs (110 atoms): 1,496 to 3,610 s each on 4 vCPUs (AMD EPYC).", "r²SCAN relaxation of the glass in our DFT code, 6 runs (110 atoms): 138 to 618 s each on 16 vCPUs (AMD EPYC, Intel Xeon).", "levels of the glass in our DFT code, once with HSE06 and twice with dielectric-dependent PBE0, 6 runs (110 atoms): 251 to 332 s each on 16 vCPUs (AMD EPYC).", "melt and quench of the insulator on the channel with PET-MAD, 10 runs (225 atoms): 567 to 3,404 s each on 16 vCPUs (AMD EPYC, Intel Xeon).", "r²SCAN relaxation of the stack in our DFT code, 10 runs (225 atoms): 135 to 508 s each on 16 vCPUs (AMD EPYC, Intel Xeon)."]}